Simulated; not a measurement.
{"formula": "HgAlTe2", "space_group": "I4/mcm", "property": "band gap", "method": {"name": "HSE06, without phonons or spin–orbit coupling, but for the values that name the coupling", "program": "dft", "known_error": "In our tests HSE06 closed several narrow gaps, of up to 0.3 eV, and an optical one of 0.75 eV. A zero can also be false where the real crystal has a lower symmetry."}, "notes": ["The calculation keeps the crystal's symmetry, so it could miss a gap that needs orbitals or charges to order, or atoms to pair."], "values": {"band_gap_eV": 0.0, "band_gap_with_spin_orbit_eV": 0.0}, "structure": {"cell": {"a": 8.535, "c": 6.53}, "sites": [["Hg", "4c", 0, 0, 0], ["Al", "4b", 0, 0.5, 0.25], ["Te", "8h", 0.1711, 0.6711, 0]], "relaxed_in": "r²SCAN+rVV10", "starting_structure": "a calculated one from the Alexandria database"}, "ground_state": {"method": "r²SCAN+rVV10", "program": "dft", "energy_above_hull_meV_per_atom": 90, "band_gap_eV": 0.0, "band_gap_with_spin_orbit_eV": 0.0, "magnetic_order": "none"}, "notes_on_the_results": {"notes": ["The valence and conduction bands overlap, by at least 0.29 eV.", "When HSE06 is made self-consistent with spin–orbit coupling, any gap is still under 0.05 eV."]}, "run_times": {"this_property": ["HSE06 single point with band energies (8 atoms, 4×4×4 k-mesh, bands at 8 k-points): 21 s on 16 vCPUs (Intel Xeon).", "HSE06+SOC single point with band energies (8 atoms, 4×4×4 k-mesh, bands at 1 k-point): 99 s on 32 vCPUs (Intel Xeon).", "Together these used 58 vCPU-minutes."]}}